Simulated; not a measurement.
{"formula": "C6H5N2O6Rb", "space_group": "P2_1/c", "property": "spin–orbit splittings at the band edges", "method": {"name": "r²SCAN with spin–orbit coupling", "program": "dft", "known_error": "In our tests on 11 semiconductors with no atom heavier than tellurium, r²SCAN's split-off energies were typically 5% under the measured ones (in Carrier and Wei, arXiv:cond-mat/0403409), while its gaps are usually too narrow, and its spin splittings have had only one test against measurement (Sakano et al., arXiv:1205.3005)."}, "notes": ["The bands, and so the gap, were made self-consistent with spin–orbit coupling, with no atom moved.", "The crystal has an inversion, which with time reversal keeps every level twofold, so no band's spins are split.", "Coordinates of k are in the reciprocal axes of the conventional cell.", "The remaining notes are on the crystal's structure and ground state.", "The gap in r²SCAN+rVV10 is typically 20 to 30% too narrow, by our tests."], "caution": "The crystal's structure or ground state is in some doubt; see the notes after the results.", "structure": {"cell": {"a": 5.656, "b": 20.705, "c": 7.235, "beta": 91.57}, "sites": [["Rb", "4e", 0.186, 0.0081, 0.2339], ["C", "4e", 0.0143, 0.1445, 0.5339], ["C", "4e", 0.1018, 0.2395, 0.0734], ["C", "4e", 0.1169, 0.7238, 0.5133], ["C", "4e", 0.1641, 0.1972, 0.5941], ["C", "4e", 0.2078, 0.6644, 0.0543], ["C", "4e", 0.2686, 0.7284, 0.0793], ["O", "4e", 0.0636, 0.6157, 0.4589], ["O", "4e", 0.0776, 0.0867, 0.5542], ["O", "4e", 0.3297, 0.0389, 0.8554], ["O", "4e", 0.3599, 0.6452, 0.6362], ["O", "4e", 0.3764, 0.5633, 0.0501], ["O", "4e", 0.4794, 0.1334, 0.2562], ["N", "4e", 0.1834, 0.6583, 0.5366], ["N", "4e", 0.377, 0.6174, 0.1196], ["H", "4e", 0.2172, 0.201, 0.1221], ["H", "4e", 0.2669, 0.0571, 0.7391], ["H", "4e", 0.3314, 0.184, 0.6605], ["H", "4e", 0.4259, 0.0738, 0.9052], ["H", "4e", 0.4362, 0.7409, 0.1451]], "relaxed_in": "r²SCAN+rVV10", "starting_structure": "a measured one from the Crystallography Open Database"}, "values": {"r²SCAN_gap_without_the_coupling_eV": 2.19, "r²SCAN_gap_with_the_coupling_eV": 2.19, "valence_top_at": "near k = (0, 0, 0.33)", "conduction_bottom_at": "zone-boundary point k = (0.5, 0, 0)", "valence_spin_splitting_meV": 0, "valence_spin_splitting_coefficient_α_eV_Å": 0, "conduction_spin_splitting_meV": 0, "conduction_spin_splitting_coefficient_α_eV_Å": 0}, "ground_state": {"method": "r²SCAN+rVV10", "program": "dft", "energy_above_hull_meV_per_atom": 477, "magnetic_order": "none"}, "notes_on_the_results": {"notes": ["Without the coupling, neither edge is a threefold level that lies clear of the other bands, so no split-off energy is given.", "The remaining notes are on the crystal's structure and ground state.", "Its volume ends 6% smaller than in the measured structure from which it began."]}, "run_times": {"this_property": ["r²SCAN single point, 2 runs (80 atoms): 11 s (12 k-points) and 22 s (48 k-points) on 16 vCPUs (AMD EPYC).", "r²SCAN single point with band energies, 2 runs (80 atoms, 12 k-points): 24 s (bands at 37 k-points) and 30 s (bands at 45 k-points) on 16 vCPUs (AMD EPYC).", "r²SCAN+SOC single point with band energies (80 atoms, 12 k-points, with a search for the band edges over many further k-points): 44 s on 16 vCPUs (AMD EPYC).", "Together these used 35 vCPU-minutes."]}}